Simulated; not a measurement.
{"material": "amorphous Sn₆₈Ga₂₁Hf₁₁ oxide", "family": "amorphous oxide semiconductors", "design": {"base": "Sn", "second": "Ga", "second_percent": 21, "third": "Hf", "third_percent": 11, "fourth": null, "fourth_percent": 0}, "nominal_atomic_percent": {"Ga": 7.25, "Hf": 3.8, "O": 65.46, "Sn": 23.49}, "method": "One cell of this glass, which learned potentials quenched from the melt and DFT then relaxed. One cell's values scatter about the glass's. Springs kept the hot anions from pairing. So fast a quench leaves more disorder than a real glass has, and the composition may really crystallise or unmix. VASP then calculated the cells in r²SCAN+rVV10 at one k-point, without spin. A cell counts as relaxed if no force is over 0.15 eV/Å. A learned potential proposes how the ions follow a strain or a field, and directions in which it slides are pinned. That can leave one cell's modulus a fifth too high. The moduli are Voigt's averages, an upper bound. Neighbours are counted within 1.32 times the cation's usual distance to its three nearest anions, and their means are over the cations. The mean bond length averages each kind of bond's median. The formation energy is from the elements' crystals and molecules, whose runs had their own cutoff and k-meshes, with no correction. The electrons' responses are plain r²SCAN's. The spectrum is of independent electrons on a finer mesh, with the empty bands raised by HSE06's shift. Tauc's line is fitted where α is 30,000 to 200,000 per cm, and no gap is given where it ends well below the cells' lowest transitions. The index is at 633 nm, from ε∞ in a finite field, with that spectrum's dispersion.", "check_against_measurements": {"summary": "Against measurements on dense films and bulk glasses of oxides and oxynitrides, this method's mean error, and its root-mean-square error in a change, were: density 1% low and 5% (45 cases); Young's modulus 18% low and 21% (29 cases); index 1% high and 3% (34 cases); dielectric constant κ 3% low and 37% (76 cases); Tauc gap 13% low and 23% (31 cases, and 1 with no value). Over amorphous materials of all sorts, they were 1% high and 2% for 50 bond lengths, and 1% high and 13% for 53 coordination numbers. No formation energy or thermal conductivity was compared.", "properties": {"density": {"bar": "met", "least_change_taken_as_resolved": "12%"}, "Young's modulus": {"bar": "missed, with an error in a change of 21% (23% among films), against a bar of 11% and 64% for predicting no change", "least_change_taken_as_resolved": "26%"}, "refractive index": {"bar": "missed, with an error in a change of 4.1% among films, against a bar of 3.5% and 19% for predicting no change", "least_change_taken_as_resolved": "7%"}, "dielectric constant κ": {"bar": "missed, with an error in a change of 37% (45% among films), against a bar of 15% and 90% for predicting no change", "least_change_taken_as_resolved": "57%"}, "mean bond length": {"bar": "missed, with an error in a change of 2.7% among films, against a bar of 2% and 22% for predicting no change", "least_change_taken_as_resolved": "4%"}, "mean coordination number": {"bar": "missed, with an error in a change of 13% (15% among films), against a bar of 10% and 69% for predicting no change", "least_change_taken_as_resolved": "17%"}}}, "atoms_in_the_cell": {"Ga": 8, "Hf": 4, "O": 66, "Sn": 23}, "density_g_per_cm3": 6.511, "youngs_modulus_gpa": 127.958, "mean_coordination": 5.6, "mean_bond_length_angstrom": 2.043, "formation_energy_ev_per_atom": -2.01, "bulk_modulus_gpa": 111.44, "shear_modulus_gpa": 48.89, "failures": [], "structure_from_the_learned_potential": {"cubic_cell_side_angstrom": 10.927, "positions_angstrom": {"Ga": [[1.299, 0.811, 9.222], [3.746, 9.564, 9.925], [0.487, 0.428, 6.27], [10.1, 3.76, 7.64], [7.058, 2.805, 8.976], [2.412, 1.455, 4.361], [8.971, 1.963, 0.871], [8.044, 1.26, 6.873]], "Hf": [[1.13, 7.742, 5.544], [6.347, 3.767, 0.612], [3.501, 7.275, 3.387], [3.856, 3.463, 2.579]], "O": [[4.41, 1.582, 7.534], [3.083, 7.799, 9.577], [2.438, 2.862, 1.47], [8.211, 1.3, 2.779], [9.161, 3.547, 4.391], [4.275, 8.776, 2.49], [7.293, 1.908, 10.831], [5.285, 2.914, 9.856], [7.084, 0.815, 8.433], [7.436, 4.473, 9.943], [2.566, 0.301, 2.883], [5.249, 10.372, 0.008], [10.222, 5.139, 8.939], [1.062, 6.645, 7.35], [2.722, 8.667, 6.678], [8.659, 2.688, 7.858], [0.294, 9.607, 5.616], [9.763, 6.492, 2.779], [7.414, 8.925, 9.741], [8.304, 9.31, 4.094], [3.518, 3.91, 6.814], [7.757, 6.693, 7.983], [5.253, 6.78, 7.302], [0.76, 0.79, 0.074], [10.568, 2.302, 1.903], [2.736, 10.682, 8.814], [4.463, 2.081, 4.292], [10.886, 8.751, 1.356], [9.258, 0.4, 5.848], [10.506, 10.786, 2.905], [5.766, 4.57, 5.244], [9.981, 7.347, 5.643], [9.07, 6.782, 10.823], [6.12, 3.618, 2.782], [8.79, 10.91, 0.532], [2.812, 9.961, 0.619], [6.029, 10.64, 3.076], [2.386, 0.594, 5.993], [6.228, 3.759, 7.56], [4.178, 5.403, 3.186], [2.912, 6.367, 5.568], [6.663, 5.837, 1.552], [2.408, 3.361, 4.123], [8.363, 3.767, 1.316], [2.56, 6.734, 1.439], [6.799, 1.748, 5.505], [9.171, 5.097, 6.598], [4.986, 1.735, 1.796], [1.56, 7.849, 3.54], [10.04, 2.889, 10.344], [4.946, 9.522, 8.377], [7.19, 9.041, 6.398], [5.542, 7.121, 10.256], [3.312, 5.274, 9.065], [0.056, 0.772, 7.969], [4.421, 4.565, 0.755], [0.76, 3.462, 6.888], [4.836, 10.222, 5.399], [1.984, 2.594, 9.543], [0.553, 1.567, 4.785], [9.666, 8.721, 7.875], [7.699, 6.131, 4.756], [0.326, 5.047, 0.719], [0.667, 5.635, 4.645], [5.467, 7.384, 4.26], [7.392, 8.706, 1.7]], "Sn": [[7.106, 10.851, 10.268], [6.95, 5.424, 6.652], [6.229, 5.584, 3.505], [4.349, 10.662, 1.846], [3.787, 6.256, 10.788], [9.895, 6.768, 7.811], [0.869, 2.954, 0.4], [3.756, 10.5, 7.011], [6.252, 9.194, 4.511], [7.248, 7.352, 0.315], [1.122, 10.475, 1.596], [6.429, 8.218, 8.131], [0.533, 6.812, 1.851], [3.198, 6.919, 7.656], [9.898, 1.864, 3.718], [9.219, 9.253, 5.962], [9.033, 9.644, 2.167], [1.911, 4.504, 5.698], [5.125, 2.811, 6.091], [9.606, 5.486, 4.527], [3.687, 3.237, 8.749], [6.366, 1.66, 3.461], [9.332, 4.815, 10.777]]}}, "structure_relaxed_by_dft": {"cubic_cell_side_angstrom": 10.886, "positions_angstrom": {"Ga": [[1.253, 0.803, 9.198], [3.721, 9.528, 9.884], [0.495, 0.47, 6.252], [10.086, 3.736, 7.64], [7.03, 2.789, 8.949], [2.421, 1.458, 4.337], [8.938, 1.944, 0.894], [8.013, 1.256, 6.84]], "Hf": [[1.131, 7.737, 5.507], [6.309, 3.744, 0.61], [3.489, 7.248, 3.366], [3.837, 3.45, 2.558]], "O": [[4.402, 1.582, 7.513], [3.045, 7.764, 9.53], [2.449, 2.742, 1.456], [8.17, 1.285, 2.765], [9.118, 3.538, 4.382], [4.312, 8.713, 2.437], [7.26, 1.888, 10.801], [5.254, 2.897, 9.825], [7.06, 0.786, 8.394], [7.405, 4.466, 9.913], [2.574, 0.251, 2.901], [5.236, 10.338, 10.885], [10.213, 5.125, 8.933], [1.08, 6.574, 7.292], [2.709, 8.641, 6.655], [8.626, 2.679, 7.835], [0.305, 9.598, 5.606], [9.696, 6.525, 2.779], [7.41, 8.889, 9.701], [8.281, 9.257, 4.078], [3.493, 3.91, 6.778], [7.742, 6.668, 7.973], [5.243, 6.749, 7.253], [0.733, 0.767, 0.095], [10.531, 2.29, 1.94], [2.706, 10.653, 8.78], [4.426, 2.072, 4.275], [10.844, 8.702, 1.308], [9.218, 0.434, 5.756], [10.468, 10.71, 2.918], [5.749, 4.558, 5.217], [9.955, 7.331, 5.623], [9.056, 6.768, 10.787], [6.096, 3.608, 2.768], [8.772, 10.842, 0.538], [2.798, 9.907, 0.62], [6.005, 10.599, 3.075], [2.387, 0.627, 5.993], [6.206, 3.756, 7.534], [4.166, 5.39, 3.159], [2.905, 6.373, 5.495], [6.618, 5.815, 1.535], [2.391, 3.381, 4.074], [8.327, 3.759, 1.328], [2.54, 6.7, 1.436], [6.767, 1.75, 5.478], [9.148, 5.079, 6.582], [4.977, 1.73, 1.78], [1.551, 7.88, 3.503], [10.001, 2.867, 10.314], [4.921, 9.476, 8.343], [7.176, 9.019, 6.388], [5.51, 7.116, 10.2], [3.306, 5.245, 9.024], [10.877, 0.803, 7.942], [4.374, 4.541, 0.739], [0.764, 3.433, 6.832], [4.817, 10.177, 5.373], [1.945, 2.593, 9.509], [0.567, 1.59, 4.753], [9.661, 8.706, 7.862], [7.669, 6.142, 4.746], [0.334, 5.014, 0.763], [0.665, 5.63, 4.577], [5.442, 7.355, 4.257], [7.344, 8.667, 1.698]], "Sn": [[7.098, 10.802, 10.233], [6.932, 5.408, 6.633], [6.206, 5.571, 3.494], [4.343, 10.612, 1.831], [3.762, 6.238, 10.739], [9.872, 6.747, 7.797], [0.86, 2.924, 0.432], [3.745, 10.467, 6.989], [6.241, 9.154, 4.494], [7.221, 7.32, 0.305], [1.123, 10.415, 1.611], [6.405, 8.184, 8.107], [0.519, 6.791, 1.858], [3.196, 6.883, 7.612], [9.831, 1.824, 3.742], [9.196, 9.234, 5.945], [9.015, 9.56, 2.155], [1.899, 4.507, 5.658], [5.098, 2.814, 6.066], [9.561, 5.474, 4.509], [3.655, 3.208, 8.716], [6.336, 1.654, 3.446], [9.303, 4.795, 10.755]]}}, "run_times": ["melt and quench on the learned potential PET-MAD-S 1.6 (with VASP's single points, to correct its pressure), 6 runs (96 to 104 atoms): 2,546 to 5,536 s each on 16 vCPUs (AMD EPYC, Intel Xeon).", "r²SCAN+rVV10 relaxation in VASP, 6 runs (96 to 104 atoms): 901 to 5,405 s each on 16 vCPUs (AMD EPYC, Intel Xeon).", "r²SCAN response to a field in VASP, 4 runs (99 to 104 atoms): 2,314 to 5,048 s each on 16 vCPUs (AMD EPYC).", "r²SCAN+rVV10 force constants in VASP, 4 runs (99 to 104 atoms): 1,475 to 2,113 s each on 16 vCPUs (AMD EPYC).", "r²SCAN+rVV10 elastic constants in VASP, 6 runs (96 to 104 atoms): 1,999 to 4,447 s each on 16 vCPUs (AMD EPYC, Intel Xeon).", "HSE06 levels in VASP, 4 runs (99 to 104 atoms): 260 to 328 s each on 16 vCPUs (AMD EPYC, Intel Xeon).", "r²SCAN optical spectrum in VASP, 4 runs (99 to 104 atoms): 1,269 to 2,007 s each on 16 vCPUs (AMD EPYC, Intel Xeon)."]}